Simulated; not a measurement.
{"formula": "MgCdZn2Te4", "space_group": "I-42m", "property": "point defect", "of": {"defect": "N on Te's site"}, "method": {"name": "HSE06 supercell at one k-point, with the atoms held where r²SCAN+rVV10 left them after a search in PBEsol, and corrected for its size", "program": "VASP 6.6.1, with our DFT code for the band gap and the permittivities, and pydefect 0.10.1 for the correction"}, "notes": ["Charges from +3 to −1 were calculated, in a supercell of 48 atoms whose images lie 11.7 Å apart. There, at one mean-value k-point, away from Γ, VASP relaxed 16 defect structures with PBEsol, and then, with r²SCAN+rVV10, the best at each charge that the defect held. A relaxation stops, often at its first step in the second functional, once it is predicted to gain under 4 meV more in the first or 8 meV in the second, and that gain is counted. One that runs out of steps may have up to 50 meV left. The size correction (after Kumagai and Oba) uses a static permittivity of 9.5 to 9.6 by axis.", "Only the nearest neighbours are listed, so longer bonds may be left out.", "A shallow level's depth isn't the hybrid's own, since the model takes its mass and permittivity from the study in r²SCAN.", "The remaining notes are on the crystal's structure and ground state.", "The gap in r²SCAN+rVV10 is typically 20 to 30% too narrow, by our tests.", "With spin–orbit coupling a gap in r²SCAN+rVV10 is usually too narrow, so it needn't be nearer the real one than the gap without."], "values": {"host_band_gap_eV": 2.24, "stable_charges": [0, -1], "transition_levels": [{"charges": "0/-1", "above_valence_band_eV": 0.07, "below_conduction_band_eV": 2.17, "kind": "shallow acceptor"}]}, "structure": {"cell": {"a": 6.249, "c": 12.684}, "sites": [["Mg", "2a", 0, 0, 0], ["Cd", "2b", 0, 0, 0.5], ["Zn", "4d", 0, 0.5, 0.25], ["Te", "8i", 0.2469, 0.2469, 0.134]], "relaxed_in": "r²SCAN+rVV10", "starting_structure": "a calculated one from the Alexandria database"}, "ground_state": {"method": "r²SCAN+rVV10", "program": "our DFT code", "energy_above_hull_meV_per_atom": 17, "magnetic_order": "none"}, "notes_on_the_results": {"notes": ["VASP then ran HSE06 on three of the defect's structures and on the perfect cell, with the atoms held. Those are the states that were stable in r²SCAN or might become so, and the hybrid hasn't tested any other charge. The valence-band top is the perfect cell's highest level, moved by r²SCAN's step from its k-point to the true top, and the gap of 2.2 eV is HSE06's by our DFT code. These values leave out spin–orbit coupling, which narrows the ground state's gap by 0.27 eV.", "As the Fermi level rises through the gap, the defect's charge goes from 0 to −1. (0/−1) is shallow: no deeper state of its hole was found, and a hydrogen-like model with a calculated band mass of 0.5 free-electron masses binds it by roughly 0.074 eV. No positive state was found to be stable in the gap.", "Counting from the valence-band top, the study from r²SCAN+rVV10's energies, in the same gap, has (0/−1) shallow, about 0.074 eV from the valence-band top by a hydrogen-like model.", "At a charge of −1, it has 2 Zn at 1.97 Å, 1 Mg at 2.03 Å and 1 Cd at 2.23 Å, where Te had 2 Zn at 2.65 Å, 1 Mg at 2.77 Å and 1 Cd at 2.81 Å, and 2 Zn atoms have moved 0.7 Å towards the defect's site."], "on_the_method": {"known_error": "Only two deep acceptors' levels were checked, which were 0.06 and 0.13 eV deeper than measured."}}, "run_times": {"this_property": ["Our DFT code, r²SCAN single point, 2 runs (8 atoms): 4 s (36 k-points) and 11 s (147 k-points) on 4 vCPUs.", "Our DFT code, r²SCAN single point with band energies, 2 runs (8 atoms, 36 k-points): 6 s (bands at 17 k-points) and 15 s (bands at 39 k-points) on 4 vCPUs (AMD EPYC).", "Our DFT code, HSE06 single point with band energies (8 atoms, 75 k-points, bands at 3 k-points): 95 s on 16 vCPUs (AMD EPYC).", "Our DFT code, r²SCAN single point with band energies (8 atoms, 75 k-points, bands at 4 k-points): 10 s on 4 vCPUs (AMD EPYC).", "Our DFT code, r²SCAN DFPT Γ-point phonons, permittivity and Born charges with their ground state (8 atoms, 75 k-points, 6×6×6 k-mesh for the density and further k-points of its own for the field's response): 44 s on 16 vCPUs (AMD EPYC).", "pydefect, finite-size charge corrections, 24 runs: 2 to 5 s each on 4 vCPUs (AMD EPYC), summing to 69 s.", "Its runs, timed or not, include those on the perfect crystal, and the semilocal search for the defect's structures."]}}